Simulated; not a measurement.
{"formula": "NaBS2O8", "space_group": "P2/c", "property": "refractive index and optical absorption", "method": {"name": "r²SCAN by independent particles, moved to HSE06's gap, without excitons, local fields, phonons or spin–orbit coupling", "program": "dft", "known_error": "In our tests on 54 crystals with direct gaps over 1.2 eV, it missed the refractive index measured below the gap by 3% on average, while Abbe numbers were about a quarter too high, and absorption near the edge was often only half the measured."}, "notes": ["The onsets share the error of HSE06's gap. In our tests on 19 crystals other than halides to which it gave over 6 eV, HSE06 missed the measured gap, mostly an edge of absorption, by 0.65 eV on average, and was usually too narrow.", "The remaining notes are on the crystal's structure and ground state.", "The gap in r²SCAN is typically 20 to 30% too narrow, by our tests."], "structure": {"cell": {"a": 5.513, "b": 7.535, "c": 7.77, "beta": 108.78}, "sites": [["Na", "2e", 0, 0.066, 0.25], ["B", "2f", 0.5, 0.5457, 0.25], ["S", "4g", 0.3685, 0.2746, 0.0051], ["O", "4g", 0.1628, 0.1535, 0.9927], ["O", "4g", 0.3224, 0.4422, 0.1038], ["O", "4g", 0.3257, 0.3406, 0.8111], ["O", "4g", 0.3747, 0.2121, 0.4131]], "relaxed_in": "r²SCAN", "starting_structure": "a calculated one from the Materials Project"}, "values": {"refractive_index_at_long_wavelengths": 1.53, "electronic_permittivity": 2.34, "refractive_index_at_589_nm": 1.54, "refractive_index_at_589_nm_by_polarisation": {"at 5° from c": 1.52, "along b": 1.53, "nearly perpendicular to the bc plane": 1.56}, "birefringence_at_long_wavelengths": 0.03, "birefringence_at_589_nm": 0.031, "abbe_number": 89, "onset_of_direct_absorption_at_1_per_μm_eV": 9.04, "onset_above_band_gap_eV": 0.8, "onset_of_direct_absorption_at_10_per_μm_eV": 9.88, "direct_absorption_at_589_nm_per_μm": 0, "efficiency_of_an_ideal_solar_cell_0.5_μm_thick_by_direct_absorption_percent": 0.0}, "ground_state": {"method": "r²SCAN", "program": "dft", "energy_above_hull_meV_per_atom": 0, "magnetic_order": "none"}, "notes_on_the_results": {"notes": ["Every transition is moved up by 1.22 eV, which makes the least direct gap 8.24 eV, as in HSE06. That is also its band gap.", "The transition across r²SCAN's least direct gap, at Γ, is forbidden or nearly so: its Kane energy 2|p|²/m is under 0.01 eV. The first transition at that point whose mean Kane energy is 1 eV or more lies 1.63 eV higher.", "Direct absorption that is under 1 per μm, but can still matter in a thick piece, begins at the least direct gap of 8.24 eV.", "Some polarisation reaches 1 per μm at 8.82 eV, and at 9.13 eV all of them do, a spread of 0.32 eV. The first polarisation lies at 10° from c and the last nearly perpendicular to the bc plane, 84° apart.", "Up to 15 eV, the mean ε₂, smoothed, has a peak of 4.2 at 11.6 eV."]}, "run_times": {"this_property": ["HSE06 single point with band energies (24 atoms, 20 k-points, bands at 6 k-points): 19 s on 16 vCPUs (AMD EPYC).", "r²SCAN single point with independent-particle optics, 2 runs (24 atoms, 60 k-points): 43 s (1 k-point for the optics, 52 empty bands) and 7.7 min (77 empty bands) on 4 vCPUs.", "Together these used 39 vCPU-minutes."]}}